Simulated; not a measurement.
{"material": "amorphous Al₂O₃", "defect": "electrons trapped by the film itself, singly and as a closed-shell pair", "method": "These results are calculated by density functional theory, in the hybrid HSE06 unless a key names another functional. The film is modelled by 6 periodic cells, with no surface, which were chosen from 8 for a low energy and a wide gap. First the learned potential PET-MAD-S 1.6 quenched them from the melt at about 60 K/ps, with springs to keep hot anions from pairing. r²SCAN then aged each by keeping whichever of over 100 local disturbances lowered it, and r²SCAN+rVV10 relaxed it to zero stress. Plain r²SCAN then relaxed its atoms once more. Each site is one cell, with the deepest trap that was found in it at each charge. A pair can lie elsewhere than a single carrier, or switch several bonds, so U needn't be one trap's. Our plane-wave PAW DFT code relaxed each charge at fixed volume and spin, first in r²SCAN (500 eV) from distorted starts and from the neighbouring charges' structures, and then in HSE06 (450 eV) from the best of those, at the k-point (¼, ¼, ¼), with Γ too for the band edges. Spin–orbit coupling and zero-point motion are left out. Charged cells have Kumagai and Oba's correction, and vertical levels that of Gake et al., both in our own code, with the film's dielectric constants from perturbation theory in r²SCAN, at Γ in one to three of its cells.", "known_error": "In our tests, mostly on vacancies, H and main-group guests in oxides and nitrides, a site's thermodynamic level in HSE06 moved by 0.05 eV in VASP at the same structures (root mean square), by 0.2 in a cell four times as large, and by 0.2 with 60% more starts, which moved a mean of six sites by 0.1. Most hardly moved, and a few by 1 eV or more. Those starts moved HSE06's vertical levels by 0.4 eV, and formation energies in both HSE06 and r²SCAN by 0.2, apart from two sites in Si₃N₄. Where we compared them, HSE06's gaps of such cells lay from about 1.5 eV under measured ones (SiO₂ and AlN) to about 1 over (Nb₂O₅), so whether a level near an edge is in a real film's gap isn't settled.", "check_against_measurements": "In HSE06, eleven vertical levels in amorphous oxides were 0.9 eV from measured absorption, photoemission and detrapping energies (root mean square), which misses our bar of 0.6, though an absorption also has the attraction that these leave out. The error in a change was 1.2 eV, against 2.1 for predicting none. HSE06's thermodynamic levels in two silicate glasses failed against redox potentials in melts: under 80% of pairs were in order, and changes were worse than predicting none. A melt compensates each charge and these cells don't, and the errors follow the defect's charge, by about 1 eV for each unit.", "definitions": "A level is the Fermi level at which two relaxed charges are equal in energy, whatever barrier lies between them. A vertical level keeps the atoms of its first charge, and has no attraction between electron and hole. Each method's edges are its own highest filled and lowest empty levels of the same cell with nothing added. They can be tail states, and they and the film's own traps can lie on the miscoordinated atoms that a fast quench leaves. U is the level at which a charge gains an electron less that at which it loses one. A carrier counts as spread if under about half of it lies in a sphere of 15 atoms' volume. So small a cell can't hold a shallow, hydrogen-like state. A state with no unpaired electron is spin-restricted. Each method has its own state of each charge, which is the lowest that it found, except that one with a spread carrier has to be 0.7 eV lower to count. Charges that weren't tried can be lower, as the film itself can trap further carriers. A bond is any contact within 0.45 Å of the covalent radii's sum that no third atom bridges at over 80°. An atom's spin or share is that in its Voronoi cell.", "charges_tried": ["0", "−1", "−2"], "site": "3 of 6", "the_host_cells_atoms_by_number_of_bonds_in_r2scan": {"Al": {"4": 24, "5": 19, "6": 1}, "O": {"2": 4, "3": 59, "4": 3}}, "structure_before_relaxing_made_from_the_r2scan_host": {"lattice_angstrom": [[10.36, -0.039, 0.271], [-0.034, 10.699, -0.003], [0.277, 0.0, 10.578]], "positions_angstrom": {"Al1": [6.64, 3.49, 2.89], "Al2": [4.87, 0.6, 7.61], "Al3": [2.27, 4.06, 1.76], "Al4": [3.29, 3.56, 9.6], "Al5": [0.26, 8.84, 6.88], "Al6": [3.86, 2.22, 3.16], "Al7": [3.17, 7.87, 3.93], "Al8": [5.97, -0.2, 2.23], "Al9": [10.06, 8.43, 10.14], "Al10": [8.07, 2.17, 9.55], "Al11": [4.71, -0.04, 4.65], "Al12": [8.14, 10.13, 8.16], "Al13": [0.46, 6.26, 5.13], "Al14": [3.46, 5.35, 4.43], "Al15": [5.37, 5.02, 0.51], "Al16": [1.55, 4.8, 7.58], "Al17": [7.13, 4.72, 5.48], "Al18": [10.1, 0.79, 10.67], "Al19": [1.89, 7.46, 0.78], "Al20": [8.29, 7.27, 4.02], "Al21": [7.85, 9.95, 4.78], "Al22": [5.95, 6.98, 3.01], "Al23": [2.87, 0.37, 9.79], "Al24": [0.23, 5.87, 2.11], "Al25": [1.54, 1.74, 7.71], "Al26": [4.91, 2.13, 0.48], "Al27": [2.73, 7.64, 8.69], "Al28": [7.89, 6.03, 0.9], "Al29": [6.01, 8.45, 6.64], "Al30": [8.56, 1.35, 2.71], "Al31": [9.77, 3.57, 4.16], "Al32": [2.48, 9.98, 6.29], "Al33": [5.62, 10.11, 9.77], "Al34": [0.95, 1.42, 2.79], "Al35": [4.57, 7.96, 0.97], "Al36": [2.71, 10.08, 2.18], "Al37": [9.54, 3.67, 7.27], "Al38": [4.51, 5.61, 7.4], "Al39": [10.14, 9.27, 2.44], "Al40": [4.81, 3.06, 5.75], "Al41": [7.15, 7.49, 9.43], "Al42": [9.93, 0.85, 5.75], "Al43": [10.46, 4.06, 10.46], "Al44": [6.22, 3.58, 8.28], "O45": [9.73, 6.1, 3.99], "O46": [8.01, 3.18, 8.09], "O47": [0.76, 10.31, 5.93], "O48": [9.71, 9.16, 8.56], "O49": [5.12, 10.07, 6.33], "O50": [7.03, 6.0, 4.34], "O51": [5.39, 2.39, 2.24], "O52": [5.5, 8.72, 2.36], "O53": [8.98, 8.91, 3.73], "O54": [2.1, 6.56, 4.51], "O55": [1.24, 0.91, 9.28], "O56": [1.8, 3.81, 10.6], "O57": [6.08, 3.57, 4.6], "O58": [1.96, 5.85, 1.54], "O59": [8.75, 4.0, 5.64], "O60": [3.99, 3.88, 0.65], "O61": [2.33, 10.07, 0.54], "O62": [8.89, 0.64, 4.27], "O63": [9.52, 5.29, 1.0], "O64": [4.83, 7.33, 7.3], "O65": [8.72, 0.54, 9.47], "O66": [9.81, 9.76, 0.74], "O67": [3.24, 9.4, 4.8], "O68": [7.5, 0.5, 1.72], "O69": [6.82, 5.84, 10.0], "O70": [4.52, 6.76, 4.11], "O71": [0.61, 4.18, 2.72], "O72": [6.48, 0.24, 8.48], "O73": [6.27, 4.9, 6.99], "O74": [6.35, -0.06, 4.04], "O75": [3.4, 4.04, 3.31], "O76": [10.36, 2.04, 7.15], "O77": [5.26, 6.37, 12.15], "O78": [8.5, 10.51, 6.46], "O79": [2.94, 0.8, 7.09], "O80": [3.82, 1.87, 9.85], "O81": [7.62, 7.09, 2.31], "O82": [2.41, 2.12, 2.14], "O83": [4.13, 1.72, 4.85], "O84": [1.13, 10.33, 2.92], "O85": [2.72, 6.01, 7.96], "O86": [10.08, 7.45, 6.29], "O87": [6.79, 4.61, 1.56], "O88": [3.88, 4.59, 5.97], "O89": [6.04, 8.53, 10.32], "O90": [5.19, 0.34, 0.63], "O91": [4.09, 0.24, 2.92], "O92": [7.08, 8.35, 5.21], "O93": [0.41, 2.14, 4.32], "O94": [2.04, 8.68, 7.39], "O95": [2.98, 8.29, 2.2], "O96": [10.09, 1.34, 1.84], "O97": [8.33, 3.04, 3.17], "O98": [6.45, 2.78, 9.97], "O99": [4.09, 10.17, 8.88], "O100": [7.21, 8.49, 7.98], "O101": [10.36, 4.52, 8.72], "O102": [8.67, 7.4, 10.3], "O103": [3.35, 7.56, -0.3], "O104": [0.7, 4.76, 6.04], "O105": [5.34, 2.32, 7.24], "O106": [2.33, 3.29, 8.04], "O107": [1.25, 7.65, 9.76], "O108": [4.68, 4.48, 8.83], "O109": [9.48, 2.62, 10.47], "O110": [10.73, 7.66, 2.03]}}, "gap_in_hse06_ev": 5.53, "gap_in_r2scan_ev": 4.41, "levels": [{"charges": "0/−1", "above_valence_edge_in_hse06_ev": 5.98, "below_conduction_edge_in_hse06_ev": -0.45, "above_valence_edge_in_r2scan_ev": 5.03, "notes_on_hse06": ["Here it lies above the conduction edge, so charge −1 is at best metastable."]}, {"charges": "−1/−2", "above_valence_edge_in_hse06_ev": 5.49, "below_conduction_edge_in_hse06_ev": 0.03, "above_valence_edge_in_r2scan_ev": 4.68, "notes_on_hse06": ["Here neither charge is the lowest anywhere in the gap."]}, {"charges": "0/−2", "above_valence_edge_in_hse06_ev": 5.73, "below_conduction_edge_in_hse06_ev": -0.21, "above_valence_edge_in_r2scan_ev": 4.86, "notes_on_hse06": ["Here it lies above the conduction edge, so charge −2 is at best metastable."]}], "vertical_levels": [{"from_charge": "−1", "to_charge": "0", "above_valence_edge_in_hse06_ev": 4.31, "below_conduction_edge_in_hse06_ev": 1.21}, {"from_charge": "−2", "to_charge": "−1", "above_valence_edge_in_hse06_ev": 2.3, "below_conduction_edge_in_hse06_ev": 3.22}], "u_by_charge_in_hse06_ev": {"−1": -0.48}, "states_in_hse06": [{"charge": "0", "unpaired_electrons": 0, "lowest_of_the_charges_tried_at_fermi_levels": "throughout the gap", "unpaired_electrons_tried_in_either_method": [0], "starts": {"HSE06": 1, "r²SCAN": 3}, "largest_force_ev_per_angstrom": 0.017}, {"charge": "−1", "unpaired_electrons": 1, "carriers": "bound", "correction_included_in_hse06_ev": 0.24, "atoms_with_most_spin": [{"atom": "Al17", "spin": 0.3, "bonds": "O at 1.75, O at 1.79, O at 1.83, O at 1.88 Å"}, {"atom": "Al37", "spin": 0.13, "bonds": "O at 1.83, O at 1.84, O at 1.90, O at 1.91, O at 2.02 Å"}], "other_minima": [{"uncorrected_energy_over_this_in_hse06_ev": 0.11, "unpaired_electrons": 1}], "unpaired_electrons_tried_in_either_method": [1], "starts": {"HSE06": 6, "r²SCAN": 16}, "largest_force_ev_per_angstrom": 0.015, "relaxed_positions_of_atoms_that_moved_over_0.15_angstrom": {"Al17": [7.26, 4.83, 5.54], "Al40": [4.96, 3.17, 5.79], "O59": [8.77, 3.79, 5.54], "O73": [6.08, 4.68, 6.88], "O86": [10.16, 7.61, 6.18]}}, {"charge": "−2", "unpaired_electrons": 0, "carriers": "bound", "correction_included_in_hse06_ev": 0.77, "shortest_new_or_shortened_unbridged_contacts_between_the_films_cations": ["Al13–Al14 at 2.77 Å"], "trapped_pairs": [{"what": "a pair of electrons", "mainly_on": [{"atom": "Al14", "share": 0.31, "bonds": "O at 1.77, O at 1.80, O at 1.86, Al at 2.77 Å"}, {"atom": "Al13", "share": 0.21, "bonds": "O at 1.75, O at 1.90, O at 1.91, O at 1.94, Al at 2.77 Å"}]}], "unpaired_electrons_tried_in_either_method": [0], "starts": {"HSE06": 1, "r²SCAN": 22}, "largest_force_ev_per_angstrom": 0.035, "relaxed_positions_of_atoms_that_moved_over_0.15_angstrom": {"Al5": [0.27, 8.69, 6.89], "Al7": [2.94, 7.89, 3.97], "Al13": [0.72, 6.34, 5.05], "Al14": [3.24, 5.34, 4.48], "Al20": [8.25, 7.13, 4.07], "Al39": [10.6, 8.84, 3.31], "O53": [9.02, 8.72, 4.02], "O54": [1.21, 7.97, 4.22], "O62": [8.96, 0.49, 4.22], "O66": [9.88, 9.83, 0.61], "O70": [4.33, 6.8, 4.13], "O86": [10.19, 7.13, 6.57]}}]}